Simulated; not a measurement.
{"formula": "MgHf5Ru6", "space_group": "Immm", "property": "optical response and colour of a metal", "method": {"name": "r²SCAN", "program": "dft", "known_error": "In our tests on 21 metals, its reflectance near 633 nm missed the measured one by 4 percentage points in the median, but by 19 to 28 in copper, TiN and AuAl₂, and in an earlier test by 38 in VN."}, "notes": ["The spectrum is that of independent particles, without local fields or spin–orbit coupling. The free electrons' damping isn't calculated, but taken as 0.1 eV. The transitions between bands are smeared by 0.1 eV, and their lifetimes, which would smooth peaks and dips, are left out.", "A reflectance is a flat surface's at normal incidence, and the colour is that of its mirror reflection in daylight. They and ε are means over polarisations. The film is free-standing and has that mean ε, and the sunlight is AM1.5G. The sphere is far smaller than the wavelength, and a value for a range is a mean over photon energy. The dip is the lowest clear local minimum from 390 to 750 nm, and its place is only rough.", "The lowest plasmon is taken as the first energy at which ε₁ rises through zero with an ε₂ under 2, or under 5 if that zero is sharp. The strongest peak of energy loss can lie far higher. Over 8 eV ε₁ often grazes zero, so the plasmon can be many eV wide, and another zero could have counted. Its energy hasn't been tested against measurement."], "values": {"unscreened_plasma_energy_of_free_electrons_eV": 4.85, "least_unscreened_plasma_energy_over_polarisations_eV": 4.62, "polarisation_of_plasmon_and_onset": "along b", "lowest_plasmon_eV": 13.05, "interband_onset_eV": null, "reflectance_percent": {"450 nm": 45, "550 nm": 48, "633 nm": 51, "650 nm": 50}, "permittivity_at_633_nm": {"ε1": 8.0, "ε2": 22}, "dip_in_reflectance": {"wavelength_nm": 470, "reflectance_percent": 44}, "interband_ε2": {"0.5 eV": 35, "0.75 eV": 17, "1 eV": 10, "1.25 eV": 12, "1.5 eV": 18, "2 eV": 21, "3 eV": 17, "5 eV": 14}, "colour_CIELAB": {"L*": 75, "a*": 2, "b*": 3, "C*": 4}, "sunlight_absorbed_by_an_opaque_piece_percent": 48, "daylight_through_a_10_nm_film_percent": 24, "width_of_hyperbolic_range_eV": 0.0, "absorption_of_a_small_sphere_in_water_um2_per_um3": {"400 to 700 nm": 10, "700 to 1350 nm": 6.2}, "mean_interband_ε2_from_800_to_2500_nm": 16}, "structure": {"cell": {"a": 4.536, "b": 6.425, "c": 13.574}, "sites": [["Mg", "2a", 0, 0, 0], ["Hf", "2d", 0.5, 0, 0.5], ["Hf", "4i", 0, 0, 0.3321], ["Hf", "4j", 0.5, 0, 0.1601], ["Ru", "4h", 0, 0.2435, 0.5], ["Ru", "8l", 0, 0.2527, 0.1685]], "relaxed_in": "r²SCAN", "starting_structure": "a guess, made by putting other elements into another crystal's structure, and relaxing or resizing it with learned potentials"}, "ground_state": {"method": "r²SCAN", "program": "dft", "energy_above_hull_meV_per_atom": 0, "magnetic_order": "none"}, "notes_on_the_results": {"notes": ["The free electrons' plasma energy is 4.85 eV (4.7 along a, 5.2 along b and 4.6 along c). The plasmon is given for light polarised along b, where the crystal conducts best. That polarisation's ε₁ first rises through zero at 1.12 eV, but with an ε₂ of 12 that is too damped to count as a plasmon. The lowest zero that is sharp, or has little loss, is the plasmon at 13.05 eV.", "Up to 8 eV, the mean ε₂ of the transitions between bands has local peaks of 21 at 1.9 eV and 20 at 3.9 eV. For light polarised along b, the ε₂ of the transitions between bands is already over 1 at 0.3 eV, the lowest energy that is looked at, so no onset is given. A clear window, in which it stays under 1 just above the plasmon, is looked for only where the plasmon lies under 5 eV.", "At 633 nm, depending on the polarisation, it reflects 49% along a, 52% along b and 51% along c, a contrast of 2 points by the unrounded values.", "Between 0.5 and 5 eV, a small sphere of it in water absorbs with its most prominent peak at 1.05 eV, where its cross-section for each volume is 9.4 μm² per μm³ and ε is −1.9 + 11i for the polarisation that absorbs most. By 5 eV that cross-section has risen further, to 37. The sphere's plasmon needs ε₁ near −3.5 and a small ε₂.", "From 4.15 eV to 4.42 eV, ε₁ is negative for one polarisation and positive for another. But to count as hyperbolic it has to be larger in size than ε₂ in both, and no such range is 0.05 eV wide. Within that stretch it comes nearest at 4.25 eV, where ε is 1.1 + 20i along a, 0.66 + 18i along b and −0.99 + 19i along c."]}, "run_times": {"this_property": ["r²SCAN single point with independent-particle optics (12 atoms, 320 k-points, 160-point k-mesh for the optics, 234 bands, k·p interpolation between the k-points): 4.8 min on 4 vCPUs (AMD EPYC)."]}}